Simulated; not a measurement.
{"property": "XPS core-level shifts at a defect", "host": "β-Ga₂O₃", "formula": "Ga2O3", "space_group": "C2/m", "defect": "Ta on a site of Ga", "symbol": "Ta_Ga(+2)", "charge": 2, "series": ["Core-level shifts of the host's atoms around a guest on a site of Ga in β-Ga₂O₃"], "method": "Every value is calculated by DFT, and not measured, in the plane-wave PAW program VASP 6.6.1. The cell has 170 sites, on a lattice from r²SCAN in our DFT code, with one mean-value k-point, a cutoff of 410 eV, a finer grid for the density than usual and the PAW files Ga_d_GW, O and Ta_pv. The start is the lowest state of this charge in an earlier search of many sites, shapes and spins, in r²SCAN and HSE06. Its relaxation is in the meta-GGA r²SCAN, as a closed shell. That state's bonds, charges and core levels are used to choose at most three atoms, within 5.5 Å of the defect. On that structure, r²SCAN, the screened hybrid HSE06 and the GGA PBEsol give each one's binding energy as the difference of two total energies (ΔSCF), without and with a whole core hole. Its electron leaves the cell, the valence electrons relax, and the atoms and the other core electrons are held. The hole has no spin, and there is no spin–orbit coupling. Such an energy holds a constant of the PAW file, so only its shift is given, from a reference in the same supercell. Our own code aligns each cell with the perfect one by its far atoms' core levels, and takes out the potential of a charged defect's images, as Kumagai and Oba's point charges (Phys. Rev. B 89, 195205) in the crystal's calculated static permittivity. Bader charges are from critic2, with the smooth valence density summed in the whole density's basins, so they can differ from all-electron ones. The warm-ups start from neutral atoms' density, which in a charged cell draws a harmless warning from VASP's mixer (BRMIX).", "definitions": "A positive shift is to a higher binding energy. It's that between two peaks of one sample, with one Fermi level, in the limit of few defects. A defect that moves the Fermi level also moves all the peaks together, which isn't counted. A charged defect's own potential is counted, with no screening by free carriers or by a nearby defect of the other sign. The initial-state part is from the Kohn–Sham core level in the ground state, and the screening part is the rest, which is negative where the electrons screen the hole better than at the reference. The final state is the one that an SCF with a closed shell reached, and there are no satellites, widths or intensities. Few atoms lie beside a dilute defect, so a shift doesn't show that its peak could be seen. A small v is a vacancy.", "lab_check": "This method missed its lab check, whose mark was a mean miss of 25%. On 36 shifts of a host's atom with one or two known bonds changed, r²SCAN's mean miss was 0.63 eV, or 56% of the measured shifts' mean size (59% in HSE06 and 52% in PBEsol). Of the 34 that were measured at 0.3 eV or more, it gave 33 the right sign and 1 almost no shift, but it gave the smaller shift of Si–H in silicon the wrong sign. All are lines of O, C, Si, Ge or As, so no metal's line was checked, and none was measured at a lone defect in a bulk crystal. They are of the same bond at a surface, at an interface or in a film, where its strain, screening and charge differ. Our shift was too large in 13 of the 14 where our defect was charged (mostly O–H), and too small in 15 of the 22 where it was neutral. On 6 shifts between two forms of a guest, mostly in heavily doped or implanted samples, r²SCAN's mean miss was 2.55 eV (89%), with every sign right. Most of that miss is from two shifts in SiO₂ between forms of opposite charge, which it made about 2.5 times too large.", "known_error": "In our tests in r²SCAN, a cell about twice as large moved 35 shifts at 16 charged defects by a mean 0.02 eV (1.5% of their mean size) and at most 0.08, and 12 shifts at 6 neutral ones by a mean 0.04 eV (6%) and at most 0.15, at a deep defect in silicon. A cutoff of 600 eV with harder PAW files for the light elements moved 20 shifts by a mean 0.01 eV (0.7%). Like atoms' core levels in the perfect cells differ by up to 0.04 eV, and mostly by under 0.01, so a shift of under 0.1 eV means little. Searching 47 defects again, with three times the random moves, found a state that was over 0.1 eV lower at 5 of their 154 stable charges (3%), all in oxides.", "notes": ["Ta's own line isn't given, as this defect is the reference for Ta's other forms in this crystal."], "lines": [{"line": "O 1s", "atom": "O2", "which": "the O whose bonds the defect changes most, or one of several such, which is on or near a site of its own, 1.9 Å from the nearest part of the defect", "neighbours_in_r²SCAN": "2 Ga at 1.90 to 2.07 Å and 1 Ta at 1.92 Å", "Bader_charge_in_r²SCAN_e": -1.24, "against": "the line of O on the same kind of site in the perfect crystal", "shift_eV": {"r²SCAN": 1.51, "HSE06": 1.56, "PBEsol": 1.42}, "shift_from_the_mean_line_of_all_its_sites_eV": {"r²SCAN": 1.29, "HSE06": 1.33, "PBEsol": 1.2}, "agreement_between_methods": "The three methods agree on the sign. They span 0.14 eV, or 9% of their mean size.", "parts_in_r²SCAN_eV": {"initial_state": 1.71, "screening": -0.2}, "alignment_and_images_included_in_r²SCAN_eV": 0.6, "reference_sites_in_r²SCAN": [{"share": 0.33, "neighbours": "4 Ga at 1.87 to 2.08 Å", "Bader_charge_e": -1.31, "shift_from_the_mean_eV": 0.1}, {"share": 0.33, "neighbours": "3 Ga at 1.84 to 1.94 Å", "Bader_charge_e": -1.3, "shift_from_the_mean_eV": 0.12}, {"is_this_atom's": true, "share": 0.33, "neighbours": "3 Ga at 1.84 to 1.94 Å", "Bader_charge_e": -1.3, "shift_from_the_mean_eV": -0.22}]}, {"line": "Ga 2p", "atom": "Ga9", "which": "of the Ga at and around the defect, the one with the largest initial-state shift, which is on or near a site of its own, 3.1 Å from the nearest part of the defect", "neighbours_in_r²SCAN": "6 O at 1.90 to 2.18 Å", "Bader_charge_in_r²SCAN_e": 2.0, "against": "the line of Ga on the same kind of site in the perfect crystal", "shift_eV": {"r²SCAN": 0.96, "HSE06": 0.98, "PBEsol": 0.93}, "shift_from_the_mean_line_of_all_its_sites_eV": {"r²SCAN": 0.92, "HSE06": 0.94, "PBEsol": 0.86}, "agreement_between_methods": "The three methods agree on the sign. They span 0.05 eV, or 5% of their mean size.", "parts_in_r²SCAN_eV": {"initial_state": 1.0, "screening": -0.04}, "alignment_and_images_included_in_r²SCAN_eV": 0.58, "reference_sites_in_r²SCAN": [{"share": 0.5, "neighbours": "4 O at 1.84 to 1.87 Å", "Bader_charge_e": 1.91, "shift_from_the_mean_eV": 0.04}, {"is_this_atom's": true, "share": 0.5, "neighbours": "6 O at 1.94 to 2.08 Å", "Bader_charge_e": 2.0, "shift_from_the_mean_eV": -0.04}]}], "structure_in_r²SCAN": {"shape": "One Ta lies on a 6-fold site of Ga, with 6 O at 1.92 to 2.08 Å. The site of Ga that holds Ta is of kind 2 of 2, which has 6 O at 1.94 to 2.07 Å in the perfect crystal.", "largest_force_eV_per_Å": 0.03, "triplet_above_the_closed_shell_at_this_structure_and_k_point_eV": 3.6, "nearest_and_most_shifted_atoms": {"columns": "atom, x, y and z (Å from the defect's middle), Bader charge (e), and initial-state shift (eV; Ga 2p and O 1s) from its own site in the perfect crystal, or for one of the defect's own atoms from its reference", "rows": ["Ta1 0.000 0.000 0.000 +2.97 –", "O2 0.310 -1.508 -1.155 -1.24 +1.71", "O3 0.307 1.509 -1.153 -1.25 +1.69", "O4 -1.940 0.000 -0.283 -1.26 +1.57", "O5 1.906 0.004 0.666 -1.30 +1.07", "O6 -0.183 -1.464 1.456 -1.31 +1.09", "O7 -0.187 1.469 1.456 -1.31 +1.09", "Ga8 -0.009 -3.145 0.073 +2.00 +0.99", "Ga9 -0.017 3.146 0.078 +2.00 +1.00", "Ga10 1.764 1.557 2.184 +2.00 +0.84", "Ga11 1.766 -1.564 2.189 +2.00 +0.84", "O12 -1.116 0.000 -3.139 -1.29 +0.80", "Ga13 -0.134 -1.541 -2.999 +1.92 +0.91", "Ga14 -0.136 1.541 -2.999 +1.93 +0.92", "Ga15 3.331 0.002 -0.609 +1.91 +0.69", "Ga16 -2.975 -1.563 -0.579 +1.92 +0.87"]}, "primitive_cell_Å": ["0.0000 3.0398 0.0000", "-1.3888 0.0000 5.6410", "6.1283 -1.5199 0.0022"], "supercell_matrix": [[-2, -2, -1], [-4, 1, 0], [1, -1, -2]], "nearest_image_Å": 12.6}, "run_times": ["r²SCAN relaxation in VASP, with core levels and a triplet's single point (170 atoms): 3,256 s on 16 vCPUs (AMD EPYC).", "r²SCAN relaxation of the perfect cell in VASP, with core levels (170 atoms): 1,010 s on 16 vCPUs (AMD EPYC).", "r²SCAN single point in VASP, and its Bader charges in critic2, 2 runs (170 atoms): 536 to 614 s each on 16 vCPUs (AMD EPYC).", "r²SCAN single points without a core hole and with each, in VASP, from a semilocal warm-up, 3 runs (170 atoms): 1,311 to 2,180 s each on 16 vCPUs (AMD EPYC).", "HSE06 single point without a core hole, in VASP, from a semilocal warm-up, 2 runs (170 atoms): 2,408 to 2,887 s each on 16 vCPUs (AMD EPYC).", "HSE06 single point with a core hole, in VASP, from a semilocal warm-up, 7 runs (170 atoms): 2,048 to 2,712 s each on 16 vCPUs (AMD EPYC, Intel Xeon).", "PBEsol single points without a core hole and with each, in VASP, from a semilocal warm-up, 3 runs (170 atoms): 610 to 742 s each on 16 vCPUs (AMD EPYC).", "PBEsol single point without a core hole, in VASP, from a semilocal warm-up (170 atoms): 371 s on 16 vCPUs (AMD EPYC)."]}